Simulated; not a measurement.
{"formula": "LaNiSi2", "space_group": "Cmmm", "property": "plasma frequency and Fermi velocity", "method": {"name": "r²SCAN", "program": "The DFT code and BoltzTraP2 26.3.1", "known_error": "In our tests on 28 metals, its plasma frequencies missed the measured ones by 13% in the median and were mostly too high, most of all in the magnets Fe and FeSn, at 1.7 and 2.6 times the measured."}, "notes": ["BoltzTraP2 interpolated the bands from 654 irreducible k-points. The sums over the Fermi surface are at 300 K, without spin–orbit coupling. The plasma frequency is Drude's, unscreened. All electrons are taken to have one mean free path λ, which isn't calculated. Correlations that make electrons heavier are left out."], "structure": {"cell": {"a": 4.058, "b": 16.837, "c": 4.238}, "sites": [["La", "4i", 0, 0.3549, 0], ["Ni", "4j", 0, 0.0717, 0.5], ["Si", "2a", 0, 0, 0], ["Si", "2c", 0.5, 0, 0.5], ["Si", "4j", 0, 0.2101, 0.5]], "relaxed_in": "r²SCAN", "starting_structure": "a calculated one from the Alexandria database"}, "values": {"plasma_frequency_eV": 3.88, "rms_fermi_velocity_1e5_m_per_s": 4.72, "resistivity_times_mean_free_path_1e-16_ohm_m2": 16.6, "lowest_plasma_frequency_eV": 2.4, "highest_plasma_frequency_eV": 4.69, "resistivity_times_mean_free_path_along_best_axis_1e-16_ohm_m2": 12.1, "resistivity_times_mean_free_path_along_worst_axis_1e-16_ohm_m2": 36.4}, "ground_state": {"method": "r²SCAN", "program": "dft", "energy_above_hull_meV_per_atom": 69, "magnetic_order": "none"}, "notes_on_the_results": {"notes": ["The plasma frequency is 4.69 eV along a, 4.18 along c and 2.40 along b, with a root mean square of 3.88. On their own k-mesh, these sums have 0.47 states per eV and atom at the Fermi level.", "The resistivity times λ is 12.1 × 10⁻¹⁶ Ω m² along a, 14.1 along c and 36.4 along b, with a harmonic mean of 16.6.", "The remaining notes are on the crystal's structure and ground state.", "The crystal lies 69 meV per atom above another structure of this formula, one from the Materials Project in space group Cmcm."]}, "run_times": {"this_property": ["r²SCAN single point with band energies (8 atoms, 320 k-points, bands at 112 k-points): 41 s on 4 vCPUs (Intel Xeon).", "r²SCAN single point with band energies, 4 runs (8 atoms, 320 k-points): from 10 s (bands at 265 k-points) to 21 s (bands at 654 k-points) on 16 vCPUs (Intel Xeon), summing to 64 s.", "BoltzTraP2, band interpolation and Boltzmann transport, 3 runs (8 atoms): from 4 s (4 bands, 112 irreducible k-points) to 5 s (5 bands, 654 irreducible k-points) on 4 vCPUs, summing to 14 s.", "Together these used 21 vCPU-minutes."]}}